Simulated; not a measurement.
{"property": "structure and energy of a dislocation's core", "host": "Zr", "host_structure": "hcp", "dislocation": "prismatic ⟨a⟩ edge dislocation", "burgers_vector": "1/3⟨11-20⟩, 3.18 Å long", "line": "[0001]", "glide_plane": "{1-100}", "series": "The prismatic ⟨a⟩ edge dislocation by host and by form, and the dislocations of Zr.", "cell": "A periodic cell of 324 atoms, 5.1 Å long along the line, has two straight dislocations of opposite sign. Each lies 25 Å from the nearest other, and the cell was strained to cancel its mean normal stresses across the line, which leaves shear stresses of up to 0.1 GPa. Like dislocations repeat every 43 Å on a glide plane, which makes a split or spread core narrower than a lone one.", "method": "Plane-wave PAW DFT, at 0 K, with no vibrations or spin–orbit coupling. Every run has a cutoff of 330 eV (the middle of its fade, and below the program's default for many elements) and Gaussian smearing of 0.25 eV. PBEsol relaxed the structures, at its own lattice. The values in r²SCAN and RPBE are single points on those, scaled to each one's own volume. Each supercell's energy follows the DFT code's search for lower electronic states, magnetic ones included. Forces are under 0.005 eV/Å on a 1×1×4 k-mesh that is shifted by a quarter step. The final energies are on eighteen shifted meshes, of 1×1×5 in PBEsol, r²SCAN and RPBE. Their mean stands for one with 3×3 points across the line, and four times as many along it as each has.", "search": "Classical potentials, fitted to other crystals of this sort or to this one, relaxed 60 starts from elasticity, some after heating. DFT relaxed 2 of their lowest results. Only neutral cells of this period were tried.", "definition": "Energies are for each Å of one dislocation, as the mean of the two. The excess is over the same atoms in the perfect crystal, and depends on this cell. The core's energy is that less the array's anisotropic elastic energy, for unsplit dislocations with a core radius of b. So it includes the splitting, whose width this cell sets. The excess volume is the cell's over the crystal's for the same atoms, at the crystal's length along the line. It includes the change that would cancel the final meshes' mean normal stresses across the line, by linear elasticity.", "known_errors": "Three cores were compared with electron micrographs, within a check that failed on semiconductors. r²SCAN makes Al's Lomer core compact, as seen. In PBEsol, Ti's prismatic edge is 7% too narrow, and the partials of Al's 60° dislocation are 24% too far apart (18–36% by other fits, with 30% allowed). Energies, bond lengths and all other cores, including every bcc one, are unchecked. In 8 split or spread cores, a cell with about a third fewer atoms raised the core's energy by 0.02 eV/Å (13%) on average, so a lone dislocation's is probably much lower, as the cell squeezes the splitting. Those tests of size had coarser k-meshes. The structure and its widths are from the relaxation's coarse mesh. In 58 tests of r²SCAN, PBEsol and RPBE on small cells, these settings gave forces within 0.5% of those at 600 eV with the default cores.", "excess_energy_eV_per_ang": {"PBEsol": 0.634, "r²SCAN": 0.756, "RPBE": 0.704}, "agreement": "They span 0.122 eV/Å, or 17% of their mean size.", "in_PBEsol": {"core_energy_eV_per_ang": 0.265, "elastic_energy_eV_per_ang": 0.369, "prefactor_K_eV_per_ang": 0.219, "excess_volume_ang3_per_ang": 0.7, "crystal": {"lattice_ang": {"a": 3.183, "c": 5.123}, "stiffness_GPa": {"C11": 134, "C12": 80, "C13": 72, "C33": 172, "C44": 22}}}, "structure_in_PBEsol": {"about": "z is along the line, and y normal to {1-100}. The atoms nearest to a core are given as element, x, y and z in Å from its middle, and Löwdin charge in e (less the cell's mean).", "cell_ang": [[42.82, 0.0, 0.0], [1.5, 33.23, 0.0], [0.0, 0.0, 5.12]], "one of the two cores": {"atoms_unlike_the_crystal's_by_common_neighbour_analysis_in_5.12_ang_of_line": {"other": 16}, "least_and_greatest_Voronoi_volume_percent_over_the_crystal's": [-4.2, 9.0], "x_ang_at_which_the_edge_component's_slip_reaches_10_25_50_75_and_90_percent": [-11.9, -6.3, 0.1, 6.2, 11.9], "atoms": ["Zr -0.51 -0.19 0.00 0.03", "Zr 2.44 -0.19 0.00 0.01", "Zr -3.47 -0.19 0.00 0.01", "Zr 5.38 -0.20 0.00 -0.03", "Zr 1.07 1.48 2.56 0.14", "Zr 0.96 -1.52 2.56 -0.10", "Zr -1.98 -1.51 2.56 -0.10", "Zr -2.23 1.49 2.56 0.14", "Zr -6.41 -0.21 5.12 -0.03", "Zr 3.90 -1.46 2.56 -0.08", "Zr 4.38 1.52 2.56 0.13", "Zr -4.93 -1.43 2.56 -0.07", "Zr -5.55 1.54 2.56 0.11", "Zr 8.38 -0.09 0.00 -0.02", "Zr 6.88 -1.22 2.56 -0.04", "Zr -7.92 -1.19 2.56 -0.02", "Zr -9.43 -0.08 5.12 -0.01", "Zr 7.76 1.71 2.56 0.06", "Zr -0.59 2.62 0.00 -0.10", "Zr 9.91 -1.01 2.56 -0.01", "Zr 2.76 2.62 0.00 -0.09", "Zr -3.94 2.61 5.12 -0.08", "Zr -8.92 1.72 2.56 0.04", "Zr 11.47 0.03 0.00 -0.01", "Zr -10.97 -1.00 2.56 0.00", "Zr 6.12 2.61 0.00 -0.05", "Zr 0.99 -3.07 0.00 0.02", "Zr -2.01 -3.08 0.00 0.02", "Zr -12.52 0.03 0.00 -0.01", "Zr -7.30 2.61 5.12 -0.03", "Zr 3.98 -3.08 0.00 0.01", "Zr -5.00 -3.09 0.00 0.00", "Zr 11.10 1.84 2.56 0.03", "Zr 13.02 -0.87 2.56 0.00", "Zr 6.98 -2.96 0.00 0.00", "Zr -8.01 -2.95 0.00 0.00", "Zr -12.23 1.84 2.56 0.02", "Zr 9.49 2.70 0.00 -0.02", "Zr -14.08 -0.88 2.56 0.01", "Zr 14.59 0.13 0.00 -0.01"]}}, "run_times": ["PBEsol relaxations of a clean dipole's atoms and cell, in the DFT code, 2 runs (324 atoms): 143 to 157 s each on one H200.", "PBEsol single point of a clean dipole, with a search for lower electronic states, in the DFT code, 18 runs (324 atoms): 85 to 114 s each on one H100.", "r²SCAN single point of a clean dipole, with a search for lower electronic states, in the DFT code, 18 runs (324 atoms): 210 to 244 s each on one H100.", "RPBE single point of a clean dipole, with a search for lower electronic states, in the DFT code, 18 runs (324 atoms): 95 to 106 s each on one H100."]}